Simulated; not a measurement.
{"formula": "CsAgRuCl6", "space_group": "C2", "property": "refractive index and optical absorption", "method": {"name": "r²SCAN+rVV10 by independent particles, moved to HSE06's gap, without excitons, local fields, phonons or spin–orbit coupling", "program": "dft", "known_error": "We have no test on magnets, and in our tests on 54 other crystals with direct gaps over 1.2 eV, it missed the refractive index measured below the gap by 3% on average."}, "notes": ["The onsets share the error of HSE06's gap. In our one test on a magnet of a 4d or 5d metal HSE06's gap was about 2 eV wider than the measured one, and in 44 magnetic insulators of 3d metals it missed by 0.7 eV on average.", "The remaining notes are on the crystal's structure and ground state.", "Without a U, the gap in r²SCAN+rVV10 of a compound with moments on an open d shell can be several times too narrow.", "r²SCAN+rVV10 can choose the wrong magnetic order, or give one to a crystal that really has none."], "caution": "Some of these results are doubtful; see the notes after them.", "structure": {"cell": {"a": 6.877, "b": 11.06, "c": 7.424, "beta": 92.05}, "sites": [["Cs", "2a", 0, 0, 0], ["Ag", "2b", 0, 0.6852, 0.5], ["Ru", "2b", 0, 0.3276, 0.5], ["Cl", "4c", 0.1537, 0.4783, 0.6677], ["Cl", "4c", 0.1712, 0.1818, 0.6699], ["Cl", "4c", 0.2497, 0.3187, 0.2909]], "relaxed_in": "r²SCAN+rVV10", "starting_structure": "a calculated one from the Alexandria database"}, "values": {"refractive_index_at_long_wavelengths": 2.0, "electronic_permittivity": 3.99, "refractive_index_at_589_nm": 1.19, "refractive_index_at_589_nm_by_polarisation": {"along b": 0.2, "nearly perpendicular to the bc plane": 1.5, "at 6° from c": 1.86}, "birefringence_at_long_wavelengths": 0.273, "birefringence_at_589_nm": 1.662, "abbe_number": null, "onset_of_direct_absorption_at_1_per_μm_eV": 1.6, "onset_above_band_gap_eV": 0.06, "onset_of_direct_absorption_at_10_per_μm_eV": 1.92, "direct_absorption_at_589_nm_per_μm": 20, "efficiency_of_an_ideal_solar_cell_0.5_μm_thick_by_direct_absorption_percent": 26.5}, "ground_state": {"method": "r²SCAN+rVV10", "program": "dft", "energy_above_hull_meV_per_atom": 80, "magnetic_order": "antiferromagnetic"}, "notes_on_the_results": {"notes": ["Every transition is moved up by 1.21 eV, which makes the least direct gap 1.58 eV, as in HSE06. The band gap in HSE06 is 1.54 eV, and without phonons nothing is absorbed between the two.", "The transition across r²SCAN+rVV10's least direct gap is forbidden or nearly so: its Kane energy 2|p|²/m is under 0.01 eV. No transition at that point up to 3.0 eV higher has a mean Kane energy of 1 eV.", "Some polarisation reaches 1 per μm at 1.58 eV, and at 1.92 eV all of them do, a spread of 0.34 eV. The first polarisation lies nearly perpendicular to the ab plane and the last at 26° from c, 32° apart. In between, the strongest absorption falls back to 1.8 per μm, at 1.87 eV.", "Up to 9 eV, the mean ε₂, smoothed by 0.1 eV, has 6 peaks, of which the lowest in energy and the most prominent are 4.9 at 2.0 eV, 1.5 at 3.1 eV, 3.1 at 5.7 eV and 3.6 at 7.3 eV.", "Light of 589 nm lies above the direct gap, so the index there is the real part of a complex one, which we haven't tested and which can change fast with the wavelength. The mean index doesn't rise from 656 nm to 486, where it is 2.90 and 1.88, so it has no Abbe number.", "The mean indices, the absorption, its onsets and the efficiency are from n and k averaged over the three principal polarisations, whose permittivities are the eigenvalues of the complex tensor. The electronic permittivity is the mean of those eigenvalues in the static limit, and so needn't be the mean index squared. At 589 nm the three polarisations have indices of 0.20, 1.50 and 1.86, and coefficients 4πk/λ of 45, 13 and 0.54 per μm. The onsets that are given for single polarisations are for linear ones, which needn't be these. Where the polarisations differ much, a real film or powder can be far from their mean, depending on its grains' size and orientation. For the first polarisation, ε₁ is negative, and a flat face would reflect 86% of the light, so the coefficient says how fast light dies away inside the crystal, and not how much of a beam is absorbed. Strong transitions at lower photon energies push at least one polarisation's ε₁ near or below zero there. Local fields and those transitions' lifetimes would move and weaken that resonance, so the values at this wavelength are only rough.", "Sunlight (AM1.5G) offers 27.6 mA/cm² above the band gap of 1.54 eV, of which a film 500 nm thick on a mirror, with no reflection at its front, absorbs 23.3. With only the radiative loss of a perfect absorber with that gap, a film's efficiency would be 26.5%. That is as uncertain as the absorption near the edge.", "The shift exceeds the gap that it corrects, so the strength of the absorption near the edge is uncertain. Where that absorption is strong, the index is uncertain too, even at long wavelengths. In a magnet one shift for all transitions is crude, and those within an ion's own shell, which colour many such crystals, are missing.", "The remaining notes are on the crystal's structure and ground state.", "The crystal's relaxation began in space group P312 with 9 atoms in the primitive cell, and didn't keep that symmetry.", "The pattern of the opposed spins is in doubt, since the order that was lowest in rougher runs seems to lack a change of structure by which the ground state gained.", "Against the structure on which the magnetic orders were first compared, the lowest one's relaxation strains the crystal by up to 4.1% and shifts atoms by up to 0.33 Å.", "The ground state leaves out spin–orbit coupling, which is strong on Ru, and can change or remove the moments, and with them the order and any gap."]}, "run_times": {"this_property": ["HSE06 single point with band energies (18 atoms, 20 k-points, bands at 6 k-points, spin-polarised): 89 s on 32 vCPUs (Intel Xeon).", "r²SCAN+rVV10 single point with independent-particle optics (18 atoms, 96 k-points, 194 bands, k·p interpolation between the k-points, spin-polarised): 4.3 min on 16 vCPUs (Intel Xeon).", "r²SCAN+rVV10 single point with independent-particle optics (18 atoms, 96 k-points, 1 k-point for the optics, 34 empty bands, spin-polarised): 4.0 min on 16 vCPUs (Intel Xeon).", "Together these used 3.0 vCPU-hours."]}}